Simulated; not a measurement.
{"formula": "Ag2Al", "space_group": "Pnma", "property": "plasma frequency and Fermi velocity", "method": {"name": "r²SCAN", "program": "The DFT code and BoltzTraP2 26.3.1", "known_error": "In our tests on 28 metals, its plasma frequencies missed the measured ones by 13% in the median and were mostly too high, most of all in the magnets Fe and FeSn, at 1.7 and 2.6 times the measured."}, "notes": ["BoltzTraP2 interpolated the bands from 1224 irreducible k-points. The sums over the Fermi surface are at 300 K, without spin–orbit coupling. The plasma frequency is Drude's, unscreened. All electrons are taken to have one mean free path λ, which isn't calculated. Correlations that make electrons heavier are left out."], "values": {"plasma_frequency_eV": 7.61, "rms_fermi_velocity_1e5_m_per_s": 12.1, "resistivity_times_mean_free_path_1e-16_ohm_m2": 10.6, "lowest_plasma_frequency_eV": 7.43, "highest_plasma_frequency_eV": 7.74, "resistivity_times_mean_free_path_along_best_axis_1e-16_ohm_m2": 10.2, "resistivity_times_mean_free_path_along_worst_axis_1e-16_ohm_m2": 11.2}, "structure": {"cell": {"a": 5.671, "b": 4.103, "c": 8.483}, "sites": [["Ag", "4c", 0.1079, 0.25, 0.2382], ["Ag", "4c", 0.1363, 0.25, 0.5786], ["Al", "4c", 0.1361, 0.25, 0.9136]], "relaxed_in": "r²SCAN", "starting_structure": "a calculated one from the Alexandria database"}, "ground_state": {"method": "r²SCAN", "program": "dft", "energy_above_hull_meV_per_atom": 20, "magnetic_order": "none"}, "notes_on_the_results": {"notes": ["The plasma frequency is 7.74 eV along b, 7.64 along a and 7.43 along c, with a root mean square of 7.61. On their own k-mesh, these sums have 0.25 states per eV and atom at the Fermi level.", "The resistivity times λ is 10.2 × 10⁻¹⁶ Ω m² along a, 10.4 along b and 11.2 along c, with a harmonic mean of 10.6.", "The remaining notes are on the crystal's structure and ground state.", "Another structure of this formula, one built by analogy with a form of Ag₂Ga, in space group P-62m, lies 18 meV per atom below the crystal."]}, "run_times": {"this_property": ["r²SCAN single point with band energies, 8 runs (12 atoms, 210 k-points): from 5 s (bands at 84 k-points) to 32 s (bands at 320 k-points) on 16 vCPUs, summing to 2.6 min.", "BoltzTraP2, band interpolation and Boltzmann transport, 4 runs (12 atoms, 6 bands): from 10 s (195 irreducible k-points) to 25 s (1,224 irreducible k-points) on 4 vCPUs (AMD EPYC), summing to 64 s.", "Together these used 46 vCPU-minutes."]}}